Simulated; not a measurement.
{"conductor": "Rh (fcc)", "space_group": "Fm-3m (225)", "shape": "a free-standing (100) film", "atoms_in_the_bare_cut's_repeat": "Rh4", "cover_on_the_upper_face": "F", "nominal_thickness_nm_at_r²SCAN's_lattice": 0.76, "series": ["The (100) films of Rh (fcc), with F on the upper face", "Covers on the 0.76 nm (100) film of Rh (fcc)"], "about": "The ballistic conductance counts the channels that are open along the current, with the atoms at rest. It's the most that this perfect periodic structure could pass, with ideal contacts, and isn't a resistivity: a real line conducts far less once it's longer than a mean free path, and roughness can scatter its surface's states most.", "method": "Plane-wave PAW DFT in VASP, in r²SCAN, PBEsol and RPBE, at 450 eV, with the datasets F and Rh_pv, about 13 Å of vacuum and no dipole correction. The structure is r²SCAN's, and in PBEsol and RPBE it's scaled evenly to that method's own bulk volume, without being relaxed again. The self-consistent run, which gives the work function, has a Gaussian smearing of 0.06 eV, and k-points that span 60 Å or more. In its fixed potential we took the bands and their slopes at 1404 k-points in r²SCAN, on a mesh that is 3 times as fine near the Fermi level. Our own script then continued each level linearly across its cell of that mesh, found the chemical potential at 300 K, and averaged the number of open channels over the electrons' energies. The bulk's values are calculated likewise, along the same direction. The nominal thickness is that of a layer that holds the conductor's atoms at the bulk's mean volume for an atom. The adsorption energy is over the bare film and half of a molecule of F2, at 0 K and with no zero-point energy, so a negative one binds. 1 fΩ m² is 10⁻¹⁵ Ω m², and one quantum is 77.5 µS.", "structure_found_by": "It's a flat cut through the crystal. It keeps r²SCAN's bulk lattice along its plane, in the shortest repeat. PBEsol relaxed all its atoms, both as cut and from a shaken start with no symmetry. The shaken one ended no lower, to within 4 meV, so r²SCAN then relaxed the other. Longer repeats and other packings weren't searched, so it needn't be the lowest form, and a real film might reconstruct or break up. One F atom in each 2 of those repeats was then set on the upper face at 6 places in turn, and the whole film was shaken and relaxed in PBEsol. Those ended up to 0.35 eV apart, and r²SCAN relaxed the lowest, in any symmetry that it nearly had and that cost it no energy. Other coverages, other orders and starts beneath the face weren't tried. The cover has one atom in every 2 repeats of the bare film, or 6.9 per nm². It's perfectly ordered, so it changes the bands but scatters nothing. Its atoms lie 3.8 Å apart, in rows that are 3.8 Å apart and run at 45° to [011] and 0° to [001]. r²SCAN's relaxation has 0.1 eV of smearing, and k-points that span 40 Å or more. With those it also tried a start with parallel moments and one with mixed signs. The cell is 0.006 eV lower with moments, so it was relaxed again with them, and the other methods start from those. Each method's final run also started from larger moments, whose state is taken, with no further relaxation, if it's over 3 meV lower. Another magnetic order may be lower still. The bare film, with which it's compared, is magnetic.", "tests": "Our sums gave free electrons' exact conductance within 1% in one, two and three dimensions, but they can miscount at a node or a small gap, usually upwards, unless the mesh there is very fine. Several metals' bulk conductances are within about 1% of those that a second code, our DFT code, gave by another method, and CoSi's and CuAl2's within 3%. A finer mesh moved most tested bulks' by at most about 1%. In seven films, of Cu, Ru, Mo, NiAl, MoP, CoSi and NbAs, a cutoff of 600 eV, 5 Å more vacuum, denser k-points or a finer mesh for the bands moved r²SCAN's conductance by at most 1.1%, its excess energy by 0.4% and its work function by 0.03 eV (0.7%). ", "lab_check": "The conductance hasn't been checked against measurements. The work functions missed our check, on 24 clean faces of ten elements, in films of 1.5 nm or more, against Derry, Kern and Worth's recommended values (as arXiv:1902.07811 quotes them). On average r²SCAN's were 0.28 eV (5.9%) off, PBEsol's 0.20 eV (4.2%) and RPBE's 0.41 eV (8.7%), mostly too low, where our mark was 5%. Their changes between faces were 38 to 43% off, against a mark of 35%, though about 89% had the right sign.", "doubts": ["Some of these results are doubtful; see the notes after them."], "results": {"r²SCAN": {"ballistic_conductance_along": {"[011]": {"in_quanta_of_2e2_over_h_per_nm_of_width": 13.1, "per_area_of_the_cross_section_per_fOhm_m2": 1.34, "the_bulk's_per_fOhm_m2": 2.31, "over_the_bulk's": 0.578, "over_the_bare_film's": 0.763, "quanta_with_the_chemical_potential_shifted_by_eV": {"-0.2": 15.9, "-0.1": 14.8, "+0.1": 12.0, "+0.2": 11.1}, "percent_in_the_up_spin": 45, "conductivity_over_the_bulk's_if_all_states_had_one_lifetime": 0.362}, "[001]": {"in_quanta_of_2e2_over_h_per_nm_of_width": 14.6, "per_area_of_the_cross_section_per_fOhm_m2": 1.49, "the_bulk's_per_fOhm_m2": 2.38, "over_the_bulk's": 0.625, "over_the_bare_film's": 0.824, "quanta_with_the_chemical_potential_shifted_by_eV": {"-0.2": 16.5, "-0.1": 15.6, "+0.1": 13.7, "+0.2": 13.3}, "percent_in_the_up_spin": 47, "conductivity_over_the_bulk's_if_all_states_had_one_lifetime": 0.366}}, "density_of_states_at_the_chemical_potential_per_eV_and_atom_of_the_conductor": 1.55, "the_bulk's_density_of_states": 1.23, "mean_of_the_two_faces'_work_functions_eV": 5.8, "adsorption_energy_eV_per_atom": -3.02, "moments_in_the_atoms'_spheres_muB": {"least": -0.06, "most": 0.43, "sum": 0.96}}, "PBEsol": {"lengths_scaled_by": 0.9935, "ballistic_conductance_along": {"[011]": {"in_quanta_of_2e2_over_h_per_nm_of_width": 14.2, "per_area_of_the_cross_section_per_fOhm_m2": 1.46, "the_bulk's_per_fOhm_m2": 2.33, "over_the_bulk's": 0.626, "over_the_bare_film's": 0.593, "quanta_with_the_chemical_potential_shifted_by_eV": {"-0.2": 16.7, "-0.1": 16.1, "+0.1": 12.0, "+0.2": 11.2}, "conductivity_over_the_bulk's_if_all_states_had_one_lifetime": 0.382}, "[001]": {"in_quanta_of_2e2_over_h_per_nm_of_width": 15.4, "per_area_of_the_cross_section_per_fOhm_m2": 1.58, "the_bulk's_per_fOhm_m2": 2.39, "over_the_bulk's": 0.661, "over_the_bare_film's": 0.617, "quanta_with_the_chemical_potential_shifted_by_eV": {"-0.2": 17.2, "-0.1": 16.6, "+0.1": 14.3, "+0.2": 13.4}, "conductivity_over_the_bulk's_if_all_states_had_one_lifetime": 0.386}}, "density_of_states_at_the_chemical_potential_per_eV_and_atom_of_the_conductor": 1.68, "the_bulk's_density_of_states": 1.24, "mean_of_the_two_faces'_work_functions_eV": 5.81, "adsorption_energy_eV_per_atom": -2.88, "moments_in_the_atoms'_spheres_muB": "none"}, "RPBE": {"lengths_scaled_by": 1.0128, "ballistic_conductance_along": {"[011]": {"in_quanta_of_2e2_over_h_per_nm_of_width": 14.0, "per_area_of_the_cross_section_per_fOhm_m2": 1.4, "the_bulk's_per_fOhm_m2": 2.26, "over_the_bulk's": 0.621, "over_the_bare_film's": 0.691, "quanta_with_the_chemical_potential_shifted_by_eV": {"-0.2": 16.4, "-0.1": 15.8, "+0.1": 11.7, "+0.2": 11.1}, "conductivity_over_the_bulk's_if_all_states_had_one_lifetime": 0.378}, "[001]": {"in_quanta_of_2e2_over_h_per_nm_of_width": 15.1, "per_area_of_the_cross_section_per_fOhm_m2": 1.51, "the_bulk's_per_fOhm_m2": 2.33, "over_the_bulk's": 0.65, "over_the_bare_film's": 0.712, "quanta_with_the_chemical_potential_shifted_by_eV": {"-0.2": 16.9, "-0.1": 16.3, "+0.1": 13.9, "+0.2": 12.9}, "conductivity_over_the_bulk's_if_all_states_had_one_lifetime": 0.378}}, "density_of_states_at_the_chemical_potential_per_eV_and_atom_of_the_conductor": 1.88, "the_bulk's_density_of_states": 1.38, "mean_of_the_two_faces'_work_functions_eV": 5.6, "adsorption_energy_eV_per_atom": -2.58, "moments_in_the_atoms'_spheres_muB": "none"}}, "agreement_on_the_conductance_per_area": {"[011]": {"range_across_methods_as_percent_of_their_mean": 8, "it_is": "below the bulk's in every method"}, "[001]": {"range_across_methods_as_percent_of_their_mean": 6, "it_is": "below the bulk's in every method"}}, "inside_the_film": {"about": "In r²SCAN. The shares of the conductance along [011] weigh each state by its projections on the atoms' spheres, which favour d orbitals.", "layers": 4, "spacings_of_the_top_layers_in_the_bulk_and_here_A": [[1.902, 1.874], [1.902, 1.904], [1.902, 1.832]], "the_cover": {"atoms_per_nm2": 6.9, "height_over_the_conductor's_highest_atom_A": 1.54, "bonds_within_1.25_times_its_shortest_A": {"Rh": [2.08, 2.08]}, "percent_of_the_conductance": 1.3}, "percent_of_the_conductance_by_layer_from_the_top": [["Rh2", 25.3], ["Rh2", 21.5], ["Rh2", 23.2], ["Rh2", 28.7]]}, "structure_in_r²SCAN": {"repeat_A": [[2.6902, 2.6902, 0.0], [-2.6902, 2.6902, 0.0]], "currents'_directions": {"[011]": [1.0, 0.0, 0.0], "[001]": [0.707, 0.707, 0.0]}, "atoms_A": [["Rh", 1.453, 1.352, 7.479], ["Rh", 0.116, 0.002, 9.311], ["Rh", 1.471, 1.352, 11.216], ["Rh", 0.116, -0.044, 13.09], ["Rh", 1.468, 4.042, 7.479], ["Rh", 0.116, 2.702, 9.311], ["Rh", 1.45, 4.042, 11.216], ["Rh", 0.116, 2.748, 13.09], ["F", 0.116, 1.352, 14.626]], "their_moments_muB": [0.45, 0.17, -0.03, 0.02, 0.45, 0.17, -0.03, 0.02, 0.0]}, "notes_on_the_results": {"doubts": ["It has moments in r²SCAN, unlike the bulk in these runs. r²SCAN tends to overestimate a metal's moments, so they may be too large or spurious.", "The methods differ by over half on the largest moment, which is part of their spread."]}, "run_times": ["r²SCAN relaxation of a bulk crystal, in VASP, 2 runs (1 atoms): 15 to 30 s each on 16 vCPUs (AMD EPYC).", "r²SCAN bands of a bulk crystal, in VASP (1 atoms): 231 s on 16 vCPUs (Intel Xeon).", "PBEsol relaxation of a bulk crystal, in VASP, 2 runs (1 atoms): 5 to 12 s each on 16 vCPUs (AMD EPYC).", "PBEsol bands of a bulk crystal, in VASP (1 atoms): 99 s on 16 vCPUs (AMD EPYC).", "RPBE relaxation of a bulk crystal, in VASP, 2 runs (1 atoms): 14 to 16 s each on 16 vCPUs (AMD EPYC).", "RPBE bands of a bulk crystal, in VASP (1 atoms): 103 s on 16 vCPUs (AMD EPYC).", "PBEsol relaxation of a film, in VASP, 9 runs (4 to 9 atoms): 63 to 1,320 s each on 16 vCPUs (AMD EPYC).", "r²SCAN relaxation of a film, in VASP, 4 runs (4 to 9 atoms): 136 to 1,434 s each on 16 vCPUs (AMD EPYC, Intel Xeon).", "r²SCAN single point of a film, in VASP, 8 runs (4 to 9 atoms): 128 to 1,350 s each on 16 vCPUs (AMD EPYC).", "r²SCAN bands of a film, in VASP, 2 runs (4 to 9 atoms): 3,297 to 14,615 s each on 16 vCPUs (AMD EPYC).", "r²SCAN single point of a bulk crystal, in VASP (1 atoms): 55 s on 16 vCPUs (AMD EPYC).", "PBEsol bands of a film, in VASP, 2 runs (4 to 9 atoms): 662 to 4,914 s each on 16 vCPUs (AMD EPYC, Intel Xeon).", "PBEsol single point of a film, in VASP, 4 runs (4 to 9 atoms): 67 to 934 s each on 16 vCPUs (AMD EPYC, Intel Xeon).", "PBEsol single point of a bulk crystal, in VASP (1 atoms): 31 s on 16 vCPUs (AMD EPYC).", "RPBE bands of a film, in VASP, 2 runs (4 to 9 atoms): 1,033 to 4,858 s each on 16 vCPUs (AMD EPYC).", "RPBE single point of a film, in VASP, 4 runs (4 to 9 atoms): 91 to 433 s each on 16 vCPUs (AMD EPYC, Intel Xeon).", "RPBE single point of a bulk crystal, in VASP (1 atoms): 21 s on 16 vCPUs (AMD EPYC).", "r²SCAN relaxation of a molecule, in VASP, 2 runs (2 atoms): 22 to 31 s each on 16 vCPUs (AMD EPYC).", "r²SCAN single point of a molecule, in VASP (2 atoms): 42 s on 16 vCPUs (AMD EPYC).", "PBEsol relaxation of a molecule, in VASP, 2 runs (2 atoms): 6 to 47 s each on 16 vCPUs (AMD EPYC).", "PBEsol single point of a molecule, in VASP (2 atoms): 12 s on 16 vCPUs (AMD EPYC).", "RPBE relaxation of a molecule, in VASP, 2 runs (2 atoms): 8 to 17 s each on 16 vCPUs (AMD EPYC).", "RPBE single point of a molecule, in VASP (2 atoms): 12 s on 16 vCPUs (AMD EPYC)."]}